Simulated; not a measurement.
{"formula": "Rb2MgSn", "space_group": "Cmcm", "property": "Bader charges", "method": {"name": "r²SCAN, with Bader's analysis of the density", "program": "our DFT code", "known_error": "In our tests on over 100 crystals, our DFT code's and VASP's mean charges of an element differed by 0.01 e in the median, and by about 0.3 e at most, in perchlorates, where our DFT code's match a calculation with all the electrons."}, "notes": ["A Bader charge is not an oxidation state: in a salt it's usually smaller, and in an alloy it also counts how the atoms share the space.", "Our own script averages the atoms' charges, and gives any maximum of the density on a bond between two like atoms of a non-metal or metalloid to those atoms.", "The values leave out spin–orbit coupling."], "caution": "The crystal's structure or ground state is in some doubt; see the notes after the results.", "values": {"mean_charges_e": {"Rb": 0.7, "Mg": 1.05, "Sn": -2.45}, "mean_basin_volumes_Å3": {"Rb": 35.3, "Mg": 21.0, "Sn": 81.7}}, "structure": {"cell": {"a": 11.533, "b": 8.977, "c": 6.695}, "sites": [["Rb", "8g", 0.1693, 0.3641, 0.25], ["Mg", "4a", 0, 0, 0], ["Sn", "4c", 0, 0.7519, 0.25]], "relaxed_in": "r²SCAN", "starting_structure": "a calculated one from the Open Quantum Materials Database"}, "ground_state": {"method": "r²SCAN", "program": "our DFT code", "energy_above_hull_meV_per_atom": 0, "magnetic_order": "none"}, "notes_on_the_results": {"notes": ["The remaining notes are on the crystal's structure and ground state.", "In r²SCAN, a gap as narrow as this crystal's is often half the real one, or less."]}, "run_times": {"this_property": ["Our DFT code, r²SCAN single point with Bader charges (8 atoms, 144 k-points): 40 s on 4 vCPUs (Intel Xeon)."]}}